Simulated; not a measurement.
{"formula": "SrPtPuO6", "space_group": "P-31c", "property": "relaxed structure and formation energy", "method": {"name": "r²SCAN", "program": "dft", "known_error": "On compounds of Pa to Cm in our tests, with or without rVV10, it missed over 50 measured formation enthalpies by 0.07 to 0.08 eV per atom and 147 volumes by 2.2% on average."}, "notes": ["A learned potential took the relaxation's first steps, and DFT finished it. No distortion of lower symmetry was looked for, except any that an order of spins or orbitals brings, so the crystal may be unstable against one.", "The values with spin–orbit coupling rest on a further run, with no atom moved and the spins started along c. All the others leave it out. With Pa to Cm we haven't tested the coupling's effect on the formation energy against measurement, and it can differ much between functionals and between programs.", "The hull is built from a list of measured and predicted phases of these elements, in the same method. Most of those were relaxed by a learned potential and then loosely by DFT, which in a few left the potential's cell as it was.", "In our tests the cohesive energies of 22 transition metals missed by 0.4 eV per atom on average, and a compound carries its elements' errors in proportion.", "In our tests the cohesive energies of Th to Cm missed by up to 1 eV per atom.", "The density takes Pu's mass number as 244.", "The formation energy is relative to fcc Sr (ferromagnetic in r²SCAN, unlike the real metal; the moments lower that metal by about 8 meV per Sr atom), fcc Pt, distorted δ-Pu (not its usual form, antiferromagnetic in r²SCAN, unlike the real metal) and O₂ molecules.", "Our list of phases has no other structure of this formula, so none was compared.", "A partly filled 5f shell has several states in r²SCAN, and a calculation can end in one that is up to 0.1 eV per atom above the lowest, with another gap and another ranking of the magnetic orders.", "The moments on plutonium are the spins alone, without the orbital moment, which opposes the spin and is usually as large or larger. The real moments on plutonium, and their order, may be quite different, or they may vanish.", "Plutonium has no stable isotope, so this crystal is radioactive.", "r²SCAN can choose the wrong magnetic order, or give one to a crystal that really has none."], "caution": "Some of these results are doubtful; see the notes after them.", "structure": {"cell": {"a": 5.311, "c": 11.055}, "sites": [["Sr", "2b", 0, 0, 0], ["Pt", "2c", "1/3", "2/3", 0.25], ["Pu", "2d", "2/3", "1/3", 0.25], ["O", "12i", 0.0094, 0.3632, 0.1479]], "relaxed_in": "r²SCAN", "before_relaxation": {"source": "a calculated one from the Alexandria database", "space_group": "P-31c", "cell": {"a": 5.353, "c": 11.18}, "sites": [["Sr", "2b", 0, 0, 0], ["Pt", "2c", "1/3", "2/3", 0.25], ["Pu", "2d", "2/3", "1/3", 0.25], ["O", "12i", 0.0066, 0.362, 0.1474]]}}, "values": {"formation_energy_eV_per_atom": -2.149, "energy_above_hull_meV_per_atom": 72, "cohesive_energy_eV_per_atom": 5.23, "band_gap_eV": 0.75, "gap_is_direct": false, "least_direct_gap_eV": 0.81, "density_g_per_cm3": 7.66, "volume_Å3_per_atom": 15.0, "magnetic_order": "ferromagnetic", "kind_of_order_is_decided_in_this_method": false, "net_moment_μB_per_formula_unit": 2.0, "formation_energy_with_spin_orbit_eV_per_atom": -2.213, "band_gap_with_spin_orbit_eV": 0.69, "dimensions_of_bonding": 3, "is_polar": false, "nearest_neighbours_Å": {"Pt–O": 2.01, "Pu–O": 2.08, "Sr–O": 2.51}, "neighbours": {"Sr": "6 O at 2.51 Å [SrO₆ octahedron, angles 82 to 98°]", "Pt": "6 O at 2.01 Å [PtO₆ octahedron, angles 85 to 92°]", "Pu": "6 O at 2.08 Å [PuO₆ octahedron, angles 81 to 93°]", "O": "1 Pt at 2.01 Å, 1 Pu at 2.08 Å and 1 Sr at 2.51 Å"}, "shortest_distances_of_other_pairs_Å": {"Pt–Pu": 3.07}, "lowest_mixture_of_other_formulas": [{"formula": "SrPuO4", "space_group": "Pbcm", "share_of_atoms": 0.667, "formation_energy_eV_per_atom": -3.02, "structure_is_by_analogy": true}, {"formula": "PtO2", "space_group": "Pnnm", "share_of_atoms": 0.333, "formation_energy_eV_per_atom": -0.625, "structure_is_from": "the Materials Project"}], "energy_above_that_mixture_meV_per_atom": 72}, "notes_on_the_results": {"notes": ["Through its 6 O, Sr shares corners with 6 Pt and 6 Pu. Through its 6 O, Pt shares edges with 3 Pu, and corners with 6 Sr. Through its 6 O, Pu shares edges with 3 Pt, and corners with 6 Sr.", "The magnetic order is undecided, since the lowest states are too close to rank with confidence.", "A distortion to a lower symmetry strains the crystal by up to 0.2% and shifts atoms by up to 0.03 Å, which is averaged out in the structure that is given. Before that averaging, Pu has 6 O (2 at 2.07, 2 at 2.08 and 2 at 2.10 Å).", "The band gap is indirect, from Γ to M. Both edges of the gap belong to the majority spin. The least direct gap within one spin lies at Γ. r²SCAN puts the filled 5f levels of plutonium too high and the empty ones too low, so the real gap may be much wider than r²SCAN's, as it was by 1.5 to 2 eV in our tests of three dioxides.", "Spin–orbit coupling changes the gap by at most a third, and on average narrows the direct gaps by under a third of the least one, so the bands are taken not to be inverted by it."]}, "run_times": {"relaxation_and_ground_state": ["The learned potential PET-OMat, first guess at the structure, which DFT may not use (18 atoms): 7 s on 4 vCPUs (AMD EPYC).", "r²SCAN single point, 10 runs (18 atoms): from 15 s (75 k-points, light settings) to 83 s (75 k-points, spin-polarised, light settings) on 4 vCPUs, summing to 7.0 min.", "r²SCAN single point, 31 runs (spin-polarised): from 17 s (18 atoms, 75 k-points, light settings) to 3.1 min (36 atoms, 36 k-points, light settings) on 16 vCPUs, summing to 36 min.", "r²SCAN relaxation, 4 runs (spin-polarised): from 2.3 min (18 atoms, 196 k-points, 5 steps) to 4.4 min (18 atoms, 75 k-points, 11 steps) on 16 vCPUs (Intel Xeon), summing to 14 min.", "r²SCAN single point with band energies, 3 runs (18 atoms, spin-polarised): from 37 s (50 k-points, bands at 15 k-points) to 71 s (147 k-points, bands at 10 k-points) on 16 vCPUs, summing to 2.5 min.", "r²SCAN+SOC single point with band energies, 4 runs (18 atoms, 50 k-points): from 4.3 min (bands at 15 k-points) to 31 min (with a search for the band edges over many further k-points) on 16 vCPUs, summing to 60 min.", "Together these used 30 vCPU-hours."]}}